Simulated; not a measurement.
{"formula": "Sr4Ru3O10", "space_group": "Cmce", "property": "vacancy", "of": {"defect": "O vacancy", "site": ["O", "8f", 0, 0.2031, 0.2969], "charge": 0}, "method": {"name": "r²SCAN supercell, relaxed in a fixed cell", "program": "dft", "known_error": "In 25 pure metals the vacancy's energy was 0.3 eV from the measured one on average and up to 1.1 eV off, and O's in twelve oxides 0.8 eV and up to 1.9; no alloy or metallic compound was checked, and of magnetic compounds only two oxides, whose O vacancies were 0.3 and 0.9 eV too high."}, "notes": ["It is in a ferromagnetic supercell of 136 atoms that repeats every 11.0 Å.", "In the compound the chemical potential of O is at most its element's, and wherever it is lower, the vacancy costs less by as much.", "An element's sites are numbered in the order in which the structure lists them.", "The remaining notes are on the crystal's structure and ground state.", "Without a U, r²SCAN can turn an insulating oxide or halide with moments into a metal.", "r²SCAN can give a metal moments that are too large, or that the real one lacks, and can choose the wrong order."], "caution": "The crystal's structure or ground state is in some doubt; see the notes after the results.", "structure": {"cell": {"a": 28.709, "b": 5.509, "c": 5.509}, "sites": [["Sr", "8d", 0.2961, 0, 0], ["Sr", "8d", 0.4303, 0, 0], ["Ru", "4a", 0, 0, 0], ["Ru", "8d", 0.1401, 0, 0], ["O", "8d", 0.0686, 0, 0], ["O", "8d", 0.2103, 0, 0], ["O", "8f", 0, 0.2031, 0.2969], ["O", "16g", 0.1389, 0.2145, 0.7146]], "relaxed_in": "r²SCAN", "starting_structure": "a measured one from the Crystallography Open Database"}, "values": {"formation_energy_with_its_atom_put_in_its_element_eV": 3.85, "the_same_with_no_atom_moved_eV": 4.19, "element_as": "O₂ molecules", "change_of_net_moment_muB": 0.0}, "ground_state": {"method": "r²SCAN", "program": "dft", "energy_above_hull_meV_per_atom": 0, "magnetic_order": "ferromagnetic", "kind_of_order_is_decided_in_this_method": false}, "notes_on_the_results": {"notes": ["Of the sites that DFT relaxed, the cheapest is O3.", "Relaxing moves the nearest atoms: 2 Ru by 0.14 Å inwards on average.", "A learned potential (PET-OMat) gave DFT its first guesses, and found no other low minimum by pushing the atoms around this vacancy. Also relaxed: O1, 0.16 eV higher (its largest move is Ru's 0.19 Å); O4, 0.19 eV higher (its largest move is Ru's 0.24 Å and its shortest new contact is Ru–Ru at 3.46 Å); O2, 0.41 eV higher (its largest move is Ru's 0.23 Å). That comparison is only on the relaxation's coarser k-points.", "The remaining notes are on the crystal's structure and ground state.", "The magnetic order is undecided, since the lowest states are too close to rank with confidence.", "The ground state leaves out spin–orbit coupling, which is strong on Ru, and can change or remove the moments, and with them the order and any gap."]}, "run_times": {"this_property": ["Choice of a supercell: 1 s on 16 vCPUs (AMD EPYC).", "The learned potential PET-OMat, relaxations of a supercell with a vacancy (135 atoms, 4 defect positions): 3.0 min on 16 vCPUs (Intel Xeon).", "r²SCAN relaxation in a fixed cell, 4 runs (135 atoms, 15 k-points, spin-polarised): from 7.0 min (5 steps) to 13 min (7 steps) on 16 vCPUs (AMD EPYC), summing to 39 min.", "r²SCAN relaxation in a fixed cell (136 atoms, 15 k-points, spin-polarised, 5 steps): 13 s on one H100 GPU.", "r²SCAN single point, 5 runs (spin-polarised): from 39 s (34 atoms, 60 k-points) to 11 min (135 atoms, 15 k-points) on 16 vCPUs, summing to 21 min.", "r²SCAN single point, 2 runs (135 atoms, spin-polarised): 11 s (15 k-points) and 41 s (100 k-points) on one H100 GPU.", "Together these used 17 vCPU-hours and 65 s of an H100.", "Its runs, timed or not, include those on the perfect crystal, but not any shared ones behind its element's energy."]}}